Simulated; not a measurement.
{"formula": "BaCaAuTe3", "space_group": "Cmcm", "property": "optical response and colour of a metal", "method": {"name": "r²SCAN+rVV10", "program": "dft", "known_error": "In our tests on 21 metals, its reflectance near 633 nm missed the measured one by 4 percentage points in the median, but by 19 to 28 in copper, TiN and AuAl₂, and in an earlier test by 38 in VN."}, "notes": ["The spectrum is that of independent particles, without local fields or spin–orbit coupling. The free electrons' damping isn't calculated, but taken as 0.1 eV. The transitions between bands are smeared by 0.1 eV, and their lifetimes, which would smooth peaks and dips, are left out.", "A reflectance is a flat surface's at normal incidence, and the colour is that of its mirror reflection in daylight. They and ε are means over polarisations. The film is free-standing and has that mean ε, and the sunlight is AM1.5G. The sphere is far smaller than the wavelength, and a value for a range is a mean over photon energy. The dip is the lowest clear local minimum from 390 to 750 nm, and its place is only rough.", "The lowest plasmon is taken as the first energy at which ε₁ rises through zero with an ε₂ under 2, or under 5 if that zero is sharp. The strongest peak of energy loss can lie far higher. Over 8 eV ε₁ often grazes zero, so the plasmon can be many eV wide, and another zero could have counted. Its energy hasn't been tested against measurement."], "values": {"unscreened_plasma_energy_of_free_electrons_eV": 2.05, "least_unscreened_plasma_energy_over_polarisations_eV": 1.59, "polarisation_of_plasmon_and_onset": "along a", "lowest_plasmon_eV": 12.91, "interband_onset_eV": null, "reflectance_percent": {"450 nm": 27, "550 nm": 19, "633 nm": 14, "650 nm": 13}, "permittivity_at_633_nm": {"ε1": 4.5, "ε2": 0.98}, "dip_in_reflectance": {"wavelength_nm": 680, "reflectance_percent": 12}, "interband_ε2": {"0.5 eV": 17, "0.75 eV": 12, "1 eV": 9.7, "1.25 eV": 5.1, "1.5 eV": 2.5, "2 eV": 0.84, "3 eV": 3.3, "5 eV": 8.7}, "colour_CIELAB": {"L*": 51, "a*": -4, "b*": -13, "C*": 14}, "sunlight_absorbed_by_an_opaque_piece_percent": 73, "daylight_through_a_10_nm_film_percent": 85, "width_of_hyperbolic_range_eV": 0.0, "absorption_of_a_small_sphere_in_water_um2_per_um3": {"400 to 700 nm": 3.3, "700 to 1350 nm": 13}, "mean_interband_ε2_from_800_to_2500_nm": 8.8}, "structure": {"cell": {"a": 4.52, "b": 14.639, "c": 11.653}, "sites": [["Ba", "4c", 0, 0.2449, 0.25], ["Ca", "4a", 0, 0, 0], ["Au", "4c", 0, 0.5337, 0.25], ["Te", "4c", 0, 0.9271, 0.25], ["Te", "8f", 0, 0.3539, 0.5584]], "relaxed_in": "r²SCAN+rVV10", "starting_structure": "a calculated one from the Alexandria database"}, "ground_state": {"method": "r²SCAN+rVV10", "program": "dft", "energy_above_hull_meV_per_atom": 92, "magnetic_order": "none"}, "notes_on_the_results": {"notes": ["The free electrons' plasma energy is 2.05 eV (2.5 along a, 1.9 along b and 1.6 along c). The plasmon is given for light polarised along a, where the crystal conducts best. That polarisation's ε₁ first rises through zero at 0.75 eV, but with an ε₂ of 11 that is too damped to count as a plasmon. The lowest zero that is sharp, or has little loss, is the plasmon at 12.91 eV. By axis, the lowest plasmons are: none under 8 eV (a zero at 0.75 eV is too damped) along a, none under 8 eV (a zero at 0.62 eV is too damped) along b and 1.38 eV (a zero at 0.35 eV is too damped) along c.", "Up to 8 eV, the mean ε₂ of the transitions between bands has local peaks of 9.4 at 3.3 eV and 10 at 4.4 eV. For light polarised along a, the ε₂ of the transitions between bands is already over 1 at 0.3 eV, the lowest energy that is looked at, so no onset is given. But it falls under 1 higher up. Counting only energies below 5 eV, it stays there longest from 2.08 eV, and that stretch ends at 2.49 eV. A clear window, in which it stays under 1 just above the plasmon, is looked for only where the plasmon lies under 5 eV.", "At 633 nm, depending on the polarisation, it reflects 14% along a, 12% along b and 15% along c, a contrast of 3 points.", "Between 0.5 and 5 eV, a small sphere of it in water absorbs with its most prominent peak at 1.29 eV, where its cross-section for each volume is 24 μm² per μm³ and ε is −1.9 + 3.5i for the polarisation that absorbs most. By 5 eV that cross-section has risen further, to 48. The sphere's plasmon needs ε₁ near −3.5 and a small ε₂.", "From 6.41 eV to 7.17 eV, ε₁ is negative for one polarisation and positive for another, and that is the widest of several such stretches. But to count as hyperbolic it has to be larger in size than ε₂ in both, and no such range is 0.05 eV wide. Within that stretch it comes nearest at 6.95 eV, where ε is −0.79 + 4.7i along a, −0.07 + 4.3i along b and 0.79 + 4.6i along c."]}, "run_times": {"this_property": ["r²SCAN+rVV10 single point with independent-particle optics (12 atoms, 160 k-points, 40-point k-mesh for the optics, 211 bands, k·p interpolation between the k-points): 69 s on 16 vCPUs (Intel Xeon)."]}}